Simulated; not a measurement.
{"formula": "P", "space_group": "P-1", "property": "point defect", "of": {"defect": "C on P's site", "site": ["P", "2i", 0.0379, 0.1029, 0.3457]}, "method": {"name": "DD-RSH-CAM supercell at one k-point, with the atoms held where r²SCAN+rVV10 left them after a search in PBEsol, and corrected for its size", "program": "VASP 6.6.1, with our DFT code for the band gap and the permittivities, and pydefect 0.10.1 for the correction", "known_error": "Four deep acceptors' levels were 0.4 to 1.2 eV deeper than measured."}, "notes": ["Only the nearest neighbours are listed, so longer bonds may be left out.", "The remaining notes are on the crystal's structure and ground state.", "The gap in r²SCAN+rVV10 is typically 20 to 30% too narrow, by our tests."], "caution": "Some of these results are doubtful; see the notes after them.", "structure": {"cell": {"a": 7.134, "b": 11.684, "c": 12.376, "alpha": 105.01, "beta": 107.13, "gamma": 96.34}, "sites": [["P", "2i", 0.0042, 0.4296, 0.3366], ["P", "2i", 0.0362, 0.9495, 0.4209], ["P", "2i", 0.0379, 0.1029, 0.3457], ["P", "2i", 0.0369, 0.4732, 0.7955], ["P", "2i", 0.0467, 0.9887, 0.8463], ["P", "2i", 0.0822, 0.4172, 0.0656], ["P", "2i", 0.1193, 0.8342, 0.9082], ["P", "2i", 0.181, 0.2699, 0.1344], ["P", "2i", 0.2305, 0.6585, 0.3328], ["P", "2i", 0.2344, 0.8273, 0.6478], ["P", "2i", 0.2422, 0.7243, 0.7733], ["P", "2i", 0.2506, 0.1858, 0.6565], ["P", "2i", 0.2574, 0.7756, 0.2233], ["P", "2i", 0.2898, 0.3689, 0.3291], ["P", "2i", 0.2981, 0.2406, 0.8481], ["P", "2i", 0.3635, 0.0808, 0.9054], ["P", "2i", 0.3842, 0.6705, 0.089], ["P", "2i", 0.4038, 0.499, 0.129], ["P", "2i", 0.4627, 0.5449, 0.3249], ["P", "2i", 0.4889, 0.9737, 0.7723], ["P", "2i", 0.489, 0.0825, 0.65]], "relaxed_in": "r²SCAN+rVV10", "starting_structure": "a calculated one from the Materials Project"}, "values": {"host_band_gap_eV": 2.51, "stable_charges": [0, -1], "further_charges_may_be_stable": true, "transition_levels": [{"charges": "0/-1", "above_valence_band_eV": 1.17, "below_conduction_band_eV": 1.33}]}, "ground_state": {"method": "r²SCAN+rVV10", "program": "our DFT code", "energy_above_hull_meV_per_atom": 0, "magnetic_order": "none"}, "notes_on_the_results": {"notes": ["Charges from +1 to −1 were calculated, in a supercell of 84 atoms whose images lie 12.4 Å apart. There, at one mean-value k-point, away from Γ, VASP relaxed ten defect structures with PBEsol, and then, with r²SCAN+rVV10, the best at each charge that the defect held. A relaxation stops, often at its first step in the second functional, once it is predicted to gain under 4 meV more in the first or 8 meV in the second, and that gain is counted. One that runs out of steps may have up to 50 meV left. The size correction (after Kumagai and Oba) uses a static permittivity of 6.2 to 10.4 by axis. Of three sites it is on the one that is lowest at a charge of −1, by 0.62 and 0.66 eV in PBEsol. Its other charges were started only there, and on another site its levels may differ. Of the 21 sites that P has, only three were calculated.", "VASP then ran DD-RSH-CAM on three of the defect's structures and on the perfect cell, with the atoms held. Those are the states that were stable in r²SCAN or might become so, and the hybrid hasn't tested any other charge. The valence-band top is the perfect cell's highest level, moved by r²SCAN's step from its k-point to the true top, and the gap of 2.5 eV is DD-RSH-CAM's by our DFT code. DD-RSH-CAM's share of exact exchange falls from 100% at short range to 13% at long range, which is the inverse of the crystal's electronic permittivity, and is half way between at 0.4 Å.", "A charge of +1 isn't counted, since its last carriers may belong to the host, and stay near the defect only in so small a cell. But it may be a real state of the defect.", "As the Fermi level rises through the gap, the defect's charge seems to go from +1 to 0, then −1. (+1/0) isn't settled, and came out 0.07 eV above the valence-band top and 2.44 eV below the conduction-band bottom. (0/−1) lies 1.17 eV above the valence-band top and 1.33 eV below the conduction-band bottom.", "Counting from the valence-band top, the study from r²SCAN+rVV10's energies, in HSE06's gap of 2.3 eV, has (0/−1) at 1.04 eV. That puts (0/−1) 1.30 eV below HSE06's conduction-band bottom.", "At a charge of −1, it has 3 P at 1.77 Å, where P had 3 P at 2.21 Å, and lies 0.5 Å off the site. At a charge of 0, with one unpaired electron and 53% of the atoms' spin on one C, it has 3 P at 1.79 Å, where P had 3 P at 2.21 Å, and lies 0.7 Å off the site. At a charge of +1, it has 3 P at 1.76 to 1.80 Å, where P had 3 P at 2.21 Å, and lies 0.8 Å off the site."]}, "run_times": {"this_property": ["Our DFT code, r²SCAN DFPT permittivity and Born charges with their ground state (42 atoms, 24 k-points, further k-points of its own for the field's response): 2.6 min on 16 vCPUs (AMD EPYC).", "Our DFT code, RPA@r²SCAN dielectric matrix at one q-point with its ground state (42 atoms, 2 k-points, 3,890 empty bands, 100 eV screening cutoff): 9.3 min on 16 vCPUs (AMD EPYC).", "Our DFT code, DD-RSH-CAM single point (42 atoms, 6 k-points): 2.0 min on 32 vCPUs (AMD EPYC).", "Our DFT code, DD-RSH-CAM's screened stand-in single point with band energies (42 atoms, 6 k-points, bands at 8 k-points): 6.7 min on 32 vCPUs (AMD EPYC).", "Our DFT code, r²SCAN single point, 2 runs (42 atoms): 10 s (12 k-points) and 19 s (48 k-points) on 16 vCPUs (AMD EPYC).", "Our DFT code, r²SCAN single point with band energies, 4 runs (42 atoms, 12 k-points): from 16 s (bands at 15 k-points) to 51 s (bands at 74 k-points) on 16 vCPUs (AMD EPYC), summing to 2.4 min.", "Our DFT code, HSE06 single point with band energies (42 atoms, 6 k-points, bands at 8 k-points): 7.3 min on 32 vCPUs (AMD EPYC).", "Our DFT code, r²SCAN single point with band energies (42 atoms, 24 k-points, bands at 4 k-points): 14 s on 16 vCPUs (AMD EPYC).", "Our DFT code, r²SCAN DFPT Γ-point phonons, permittivity and Born charges with their ground state (42 atoms, 24 k-points, further k-points of its own for the field's response): 6.0 min on 16 vCPUs (AMD EPYC).", "pydefect, finite-size charge corrections, 11 runs: 2 to 4 s each on 4 vCPUs (AMD EPYC), summing to 33 s.", "Its runs, timed or not, include those on the perfect crystal, and the semilocal search for the defect's structures."]}}